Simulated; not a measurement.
{"formula": "Y2MnRh4Ge3", "space_group": "P-4m2", "property": "altermagnetism and spin splitting", "method": {"name": "r²SCAN", "program": "dft", "known_error": "Its classing of a given order agreed with a second analysis for all 137 antiferromagnets in our tests, so it is as sure as the calculated order and structure."}, "notes": ["In the calculated order, spins are opposed in all of the Mn–Mn pairs at 4.12 Å and in none at 5.83 Å. The real crystal's pattern can be another.", "The remaining notes are on the crystal's structure and ground state.", "r²SCAN can give a metal moments that are too large, or that the real one lacks, and can choose the wrong order."], "values": {"is_altermagnet": false, "largest_spin_moment_within_a_sphere_μB": 3.66}, "structure": {"cell": {"a": 4.12, "c": 10.309}, "sites": [["Y", "2g", 0, 0.5, 0.2545], ["Mn", "1a", 0, 0, 0], ["Rh", "1c", 0.5, 0.5, 0.5], ["Rh", "1d", 0, 0, 0.5], ["Rh", "2g", 0, 0.5, 0.865], ["Ge", "1b", 0.5, 0.5, 0], ["Ge", "2g", 0, 0.5, 0.6307]], "relaxed_in": "r²SCAN", "starting_structure": "a calculated one from the Alexandria database"}, "ground_state": {"method": "r²SCAN", "program": "dft", "energy_above_hull_meV_per_atom": 29, "magnetic_order": "antiferromagnetic"}, "notes_on_the_results": {"notes": ["It isn't an altermagnet, since a translation takes one spin's atoms to the other's, which makes the two spins' bands the same at every k-point. None of the orders that were searched is one."]}}